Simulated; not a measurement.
{"formula": "CeAgCd2", "space_group": "Fm-3m", "property": "altermagnetism and spin splitting", "method": {"name": "r²SCAN", "program": "dft", "known_error": "Its classing of a given order agreed with a second analysis for all 137 antiferromagnets in our tests, so it is as sure as the calculated order and structure."}, "notes": ["These values belong to the calculated collinear order, which may well not be the real one, and another order would have others.", "The remaining notes are on the crystal's structure and ground state.", "A real form can lie above another if it is made at high pressure or temperature. DFT can also misrank two forms, as r²SCAN puts rutile above anatase, and hcp Co above bcc.", "r²SCAN leaves the 4f electron of trivalent Ce at the Fermi level, which can make an insulator a metal. A partly filled 4f shell has several states in r²SCAN, and a calculation can end in one that is up to 0.1 eV per atom above the lowest.", "r²SCAN can give a metal moments that are too large, or that the real one lacks, and can choose the wrong order."], "caution": "The crystal's structure or ground state is in some doubt; see the notes after the results.", "values": {"is_altermagnet": false, "largest_spin_moment_within_a_sphere_μB": 1.02}, "structure": {"cell": {"a": 7.205}, "sites": [["Ce", "4a", 0, 0, 0], ["Ag", "4b", 0.5, 0.5, 0.5], ["Cd", "8c", 0.25, 0.25, 0.25]], "relaxed_in": "r²SCAN", "starting_structure": "a calculated one from the Materials Project"}, "ground_state": {"method": "r²SCAN", "program": "dft", "energy_above_hull_meV_per_atom": 65, "magnetic_order": "antiferromagnetic", "kind_of_order_is_decided_in_this_method": false}, "notes_on_the_results": {"notes": ["In the calculated order, spins are opposed in 2/3 of the Ce–Ce pairs at 5.09 Å and in 1/3 at 7.21 Å. The real crystal's pattern can be another.", "It isn't an altermagnet, since a translation takes one spin's atoms to the other's, which makes the two spins' bands the same at every k-point. None of the orders that were searched is one.", "The remaining notes are on the crystal's structure and ground state.", "The crystal lies 65 meV per atom above another structure of this formula, one from Alexandria in space group Cmcm.", "The magnetic order is undecided, since the lowest states are too close to rank with confidence."]}}